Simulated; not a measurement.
{"formula": "CaP3", "space_group": "P-1", "property": "vacancy", "of": {"defect": "P vacancy", "site": ["P", "2i", 0.3729, 0.675, 0.8933], "charge": 0}, "method": {"name": "r²SCAN supercell, relaxed in a fixed cell", "program": "dft", "known_error": "In 25 pure metals the vacancy's energy was 0.3 eV from the measured one on average and up to 1.1 eV off; no alloy or metallic compound was checked, and of magnetic compounds only two oxides, whose O vacancies were 0.3 and 0.9 eV too high."}, "notes": ["It is in a supercell of 64 atoms that repeats every 11.3 Å.", "In the compound the chemical potential of P is at most its element's, and wherever it is lower, the vacancy costs less by as much.", "An element's sites are numbered in the order in which the structure lists them."], "caution": "Some of these results are doubtful; see the notes after them.", "values": {"formation_energy_with_its_atom_put_in_its_element_eV": 1.54, "the_same_with_no_atom_moved_eV": 1.86, "element_as": "black P (space group Cmce; measured enthalpies usually start from red P or else from white P, which lies higher)", "change_of_net_moment_muB": null}, "structure": {"cell": {"a": 5.592, "b": 5.658, "c": 5.682, "alpha": 69.72, "beta": 79.83, "gamma": 75.07}, "sites": [["Ca", "2i", 0.1775, 0.1404, 0.1447], ["P", "2i", 0.0993, 0.2999, 0.5967], ["P", "2i", 0.3729, 0.675, 0.8933], ["P", "2i", 0.4936, 0.3036, 0.4994]], "relaxed_in": "r²SCAN", "starting_structure": "a calculated one from the Materials Project"}, "ground_state": {"method": "r²SCAN", "program": "dft", "energy_above_hull_meV_per_atom": 0, "magnetic_order": "none"}, "notes_on_the_results": {"notes": ["Of the sites that DFT relaxed, the cheapest is P2.", "Relaxing moves the nearest atoms: 2 P by between 0.20 Å inwards and 0.17 Å outwards.", "A learned potential (PET-OMat) gave DFT its first guesses, and found no other low minimum by pushing the atoms around this vacancy. Also relaxed: P1, 0.14 eV higher (its largest move is Ca's 0.51 Å and its shortest new contact is Ca–P at 3.13 Å). A further site was relaxed only with that potential, which puts P3 higher, though it can misrank them.", "It came out with a moment of 0.9 μB, which isn't settled, since r²SCAN gives false moments to some non-magnetic metals.", "The remaining notes are on the crystal's structure and ground state.", "The ground state's bands, in r²SCAN, touch or overlap only slightly, and that functional can close a real gap."]}, "run_times": {"this_property": ["The learned potential PET-OMat, relaxations of a supercell with a vacancy (63 atoms, 3 defect positions): 57 s on 16 vCPUs (AMD EPYC).", "r²SCAN relaxation in a fixed cell, 5 runs (8 k-points): from 27 s (63 atoms, 7 steps) to 63 s (63 atoms, spin-polarised, 5 steps) on 16 vCPUs (AMD EPYC), summing to 3.1 min.", "r²SCAN single point, 11 runs: from 9 s (8 atoms, 288 k-points) to 2.0 min (63 atoms, 36 k-points, spin-polarised) on 16 vCPUs (AMD EPYC), summing to 7.6 min.", "r²SCAN single point (8 atoms, 64 k-points): 7 s on 4 vCPUs (AMD EPYC).", "Together these used 3.1 vCPU-hours.", "Its runs, timed or not, include those on the perfect crystal, but not any shared ones behind its element's energy."]}}